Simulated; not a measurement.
{"molecule": "MnO2", "what": "How manganese dioxide ionises, takes up an electron and breaks into ions, in the gas", "formula": "MnO2", "about": "Each species is calculated as one molecule in vacuum, in its lowest form found. Molecules are chosen to fill series, and some have never been made.", "series": ["The ions of MO2, in the gas", "The ions of MnOₙ, in the gas", "Ions by the loss of O from MO2, in the gas", "Ions by the loss of O from MnOₙ, in the gas"], "method": {"program": "PySCF 2.15.1, with density fitting. Our own code converges most of its orbitals, by direct minimisation, moves the atoms, and does some of its sums in a faster order.", "structures": "Relaxed in ωB97X-D3(BJ) and def2-TZVP (def2-SVP on C and H past 12 atoms), with core potentials beyond Kr, and with diffuse s and p functions for an anion. Differences of its forces gave the harmonic vibrations. Hirshfeld's charges and spins rest on spherical, spin-restricted Hartree–Fock atoms in their ground configurations, with fractional fillings.", "search": "A neutral's shapes, conformers and spins were searched with the learned potential OrbMol-v2, and then with DFT. Each ion was relaxed in its likely spins, first in def2-SVP, from the neutral's structure, from forms that the potential proposed and, with up to 8 atoms, from stretched and bent ones. It's the lowest form that any start reached, even if its bonds changed. Other isomers weren't searched for, and may lie lower.", "energies": "Differences of single points on those structures, with all electrons and scalar relativity (X2C), in x2c-TZVPPall with diffuse s, p and d functions (on H, x2c-TZVPall with a diffuse s). Each electronic state is the lowest found in ωB97X-D3(BJ), and the other methods start from it. Open shells are unrestricted, and so is a singlet where that was found to lower it. The main method is ωB97M-V, whose VV10 term is added after convergence, and B2GP-PLYP is a double hybrid. Each species has the spin that is lowest in ωB97M-V, unless all three other functionals put another lower. PBE0, and r²SCAN more so, tend to spread a hole or an extra electron too widely, which makes such ions too stable. An anion counts only if it holds its electron, in ωB97M-V and at its own structure, since the energy of one that doesn't depends on the basis.", "CCSD(T)": "On BHandHLYP's determinant of the same state, in x2c-QZVPPall with diffuse s to f functions (on H, x2c-TZVPPall with diffuse s and p). The empty orbitals are cut to the natural ones with fillings over about 10⁻⁴, and MP2 adds the rest. The valence is correlated, with the outer core of groups 1 to 12 and the filled d shell of groups 13 and 14. It isn't extrapolated to a complete basis.", "shared_terms": "Every method's value includes the same spin–orbit shift, from two-component X2C with Boettger's screening, in a split-valence basis, with 30% exact and 70% non-collinear Slater exchange, whose spin part is scaled where a transition metal's spin would otherwise change. In tests that scaling itself lowered a state by up to 0.14 eV (2% of an ionisation energy), and which states had it isn't recorded. The shift can also miss much of a degenerate level's lowering, which matters most in small radicals of heavy metals. Adiabatic values and thresholds are for 0 K, with the same unscaled zero-point energies. Vertical ones have none. An affinity is positive where the anion lies below the neutral."}, "checks_against_measurements": ["On 24 measured vertical ionisation energies of transition metals' compounds (d⁰ and d¹⁰ halides and oxides, metallocenes and two carbonyls), ωB97M-V is off by a mean of 0.22 eV (2.3%), which passes the limit of 5% that was set beforehand, as do its trends. Its mean signed error is -0.7%, and its largest is 0.64 eV. Its differences between related molecules are 32% off, and 27 of the 30 that are clearly not zero have the right sign. The other methods' mean errors are PBE0-D3(BJ) 3.5% on 24, r²SCAN-D4 4.2% on 24, B2GP-PLYP-D3(BJ) 4.2% on 24, CCSD(T) 1.6% on 16.", "On 23 measured adiabatic ionisation energies of transition metals' compounds (small oxides, carbonyls, Cp compounds and three monofluorides), ωB97M-V is off by a mean of 0.22 eV (2.9%), which passes the limit of 5% that was set beforehand, as do its trends. It had no case like this one, so this counts as unchecked.", "On 36 measured adiabatic electron affinities of transition metals' compounds (mostly oxides and carbonyls, with only two halides), ωB97M-V is off by a mean of 0.20 eV (9.8%), which passes the limit of 12% that was set beforehand, as do its trends. It had no case like this one, so this counts as unchecked.", "On 14 measured vertical detachment energies (two thirds of them of metal halides' closed-shell anions), ωB97M-V is off by a mean of 0.13 eV (2.7%), but that is too few to judge. It gave no value for 1 more. Its mean signed error is -2.0%, and its largest is 0.22 eV. Its differences between related molecules are 17% off, and 5 of the 5 that are clearly not zero have the right sign. The other methods' mean errors are PBE0-D3(BJ) 11.1% on 14, r²SCAN-D4 15.0% on 14, B2GP-PLYP-D3(BJ) 5.4% on 14, CCSD(T) 1.2% on 14.", "On 16 measured thresholds of dissociative ionisation (of halomethanes, three hydrides and three carbonyls), ωB97M-V is off by a mean of 0.25 eV (2.1%), which passes the limit of 3% that was set beforehand, as do its trends. It had no case like this one, so this counts as unchecked.", "Vertical affinities and the other thresholds have no check of their own."], "check_of_the_search": "120 of these molecules, of up to 25 atoms, were drawn at random and calculated again from other starts, with twice the search. Of 63 main-group ones, 59 kept their ionisation energies and adiabatic affinity within 0.05 eV (about 0.5% of an ionisation energy), and in 1 a value changed by over 0.2 eV or only one search found the ion. Of 57 with a transition metal, 54 kept their ionisation energies and adiabatic affinity within 0.05 eV (about 0.5% of an ionisation energy), and in none a value changed by over 0.2 eV or only one search found the ion.", "check_in_a_second_code": "Psi4 1.11 repeated ωB97M-V's single points for 56 small molecules drawn at random, from its own first guess and with no search for the electronic state. Of 99 adiabatic ionisation energies and affinities, 88 agree within 0.02 eV (about 0.2% of an ionisation energy, or 1% of an affinity), and 9 differ by over 0.1 eV. In 8 of those Psi4's total energies are the higher, as they would be if it stopped in a higher state. The median difference is 0.3 meV. ", "doubts": ["Some of these results are doubtful; see the notes after them."], "ionisation": {"vertical_ionisation_energy": {"eV": {"ωB97M-V": 10.46, "PBE0-D3(BJ)": 10.41, "r²SCAN-D4": 10.13, "B2GP-PLYP-D3(BJ)": 11.5, "CCSD(T)": 10.64}, "agreement": "They agree on its sign, and span 1.37 eV (13% of ωB97M-V's).", "of_which_eV": {"spin–orbit": 0.0}}, "adiabatic_ionisation_energy": {"eV": {"ωB97M-V": 10.29, "PBE0-D3(BJ)": 10.31, "r²SCAN-D4": 10.1, "B2GP-PLYP-D3(BJ)": 11.74, "CCSD(T)": 10.02}, "agreement": "They agree on its sign, and span 1.72 eV (17% of ωB97M-V's).", "of_which_eV": {"zero-point": 0.02, "spin–orbit": 0.0}}, "the_ion's_relaxation_from_the_neutral's_structure_in_ωB97M-V_eV": -0.19, "the_orbital_that_is_emptied_in_ωB97M-V": {"percent_on": {"O 2p": 35, "Mn 3d": 33, "Mn 4s": 27, "beyond the free atoms' filled and partly filled shells": 4}, "rms_radius_Å": 1.4, "without_that_electron_it_is_a": "triplet"}}, "attachment": {"vertical_electron_affinity": {"eV": {"ωB97M-V": 2.25, "PBE0-D3(BJ)": 2.16, "r²SCAN-D4": 1.87, "B2GP-PLYP-D3(BJ)": 2.31, "CCSD(T)": 1.93}, "agreement": "They agree on its sign, and span 0.44 eV (20% of ωB97M-V's).", "of_which_eV": {"spin–orbit": 0.0}}, "adiabatic_electron_affinity": {"eV": {"ωB97M-V": 2.54, "PBE0-D3(BJ)": 2.43, "r²SCAN-D4": 2.15, "B2GP-PLYP-D3(BJ)": 2.42, "CCSD(T)": 2.25}, "agreement": "They agree on its sign, and span 0.39 eV (15% of ωB97M-V's).", "of_which_eV": {"zero-point": 0.02, "spin–orbit": 0.0}}, "anion's_vertical_detachment_energy": {"eV": {"ωB97M-V": 2.76, "PBE0-D3(BJ)": 2.59, "r²SCAN-D4": 2.31, "B2GP-PLYP-D3(BJ)": 3.66, "CCSD(T)": 2.81}, "agreement": "They agree on its sign, and span 1.35 eV (49% of ωB97M-V's).", "of_which_eV": {"spin–orbit": 0.0}}, "the_ion's_relaxation_from_the_neutral's_structure_in_ωB97M-V_eV": -0.26, "the_extra_electron's_orbital_in_the_relaxed_anion_in_ωB97M-V": {"percent_on": {"O 2p": 73, "Mn 3d": 25}, "rms_radius_Å": 1.4, "without_that_electron_it_is_a": "quartet"}}, "breaking": {"a_threshold_is": "The least energy that an electron has to bring, for two parts at rest in their lowest forms. An ion can appear later than that, since no barrier or rate of breaking is calculated, and attachment happens only at the molecule's resonances, which aren't calculated either. A negative threshold means that the step gives out energy. To break a bond into neutrals or an ion pair, an electron usually has to excite the molecule first, which can take several eV more than the energy given. Only the breaks that are listed were calculated, and another, such as one within a ligand or the loss of H2 or HX, may need less.", "breaks": [{"parts": [{"species": "MnO", "name": "manganese monoxide", "spins": {"MnO": "sextet", "MnO⁺": "quintet", "MnO⁻": "quintet"}, "in_ωB97M-V_eV": {"adiabatic ionisation energy": 8.49, "adiabatic electron affinity": 1.48}}, {"species": "O", "name": "oxygen atom", "spins": {"O": "triplet", "O⁺": "quartet", "O⁻": "doublet"}, "in_ωB97M-V_eV": {"adiabatic ionisation energy": 13.79, "adiabatic electron affinity": 1.47}}], "thresholds": [{"bond dissociation energy at 0 K": "MnO2 → MnO + O", "eV": {"ωB97M-V": 3.87, "PBE0-D3(BJ)": 3.85, "r²SCAN-D4": 4.68, "B2GP-PLYP-D3(BJ)": 4.3, "CCSD(T)": 4.44}, "agreement": "They agree on its sign, and span 0.83 eV (21% of ωB97M-V's).", "of_which_eV": {"zero-point": -0.09, "spin–orbit": 0.0}}, {"dissociative ionisation": "e⁻ + MnO2 → MnO⁺ + O + 2 e⁻", "eV": {"ωB97M-V": 12.35, "PBE0-D3(BJ)": 12.48, "r²SCAN-D4": 13.64, "B2GP-PLYP-D3(BJ)": 12.63, "CCSD(T)": 13.1}, "agreement": "They agree on its sign, and span 1.29 eV (10% of ωB97M-V's).", "of_which_eV": {"zero-point": -0.1, "spin–orbit": 0.0}, "dissociation_energy_of_MnO2⁺_into_these_in_ωB97M-V_eV": 2.06}, {"dissociative ionisation": "e⁻ + MnO2 → MnO + O⁺ + 2 e⁻", "eV": {"ωB97M-V": 17.65, "PBE0-D3(BJ)": 17.68, "r²SCAN-D4": 18.36, "B2GP-PLYP-D3(BJ)": 17.95, "CCSD(T)": 17.94}, "agreement": "They agree on its sign, and span 0.71 eV (4% of ωB97M-V's).", "of_which_eV": {"zero-point": -0.09, "spin–orbit": 0.0}, "dissociation_energy_of_MnO2⁺_into_these_in_ωB97M-V_eV": 7.36}, {"dissociative attachment": "e⁻ + MnO2 → MnO⁻ + O", "eV": {"ωB97M-V": 2.38, "PBE0-D3(BJ)": 2.68, "r²SCAN-D4": 3.59, "B2GP-PLYP-D3(BJ)": 2.74, "CCSD(T)": 3.07}, "agreement": "They agree on its sign, and span 1.21 eV (51% of ωB97M-V's).", "of_which_eV": {"zero-point": -0.09, "spin–orbit": 0.0}, "dissociation_energy_of_MnO2⁻_into_these_in_ωB97M-V_eV": 4.92}, {"dissociative attachment": "e⁻ + MnO2 → MnO + O⁻", "eV": {"ωB97M-V": 2.4, "PBE0-D3(BJ)": 2.48, "r²SCAN-D4": 3.19, "B2GP-PLYP-D3(BJ)": 2.93, "CCSD(T)": 3.05}, "agreement": "They agree on its sign, and span 0.79 eV (33% of ωB97M-V's).", "of_which_eV": {"zero-point": -0.09, "spin–orbit": 0.0}, "dissociation_energy_of_MnO2⁻_into_these_in_ωB97M-V_eV": 4.93}, {"ion pair": "e⁻ + MnO2 → MnO⁺ + O⁻ + e⁻", "eV": {"ωB97M-V": 10.88, "PBE0-D3(BJ)": 11.11, "r²SCAN-D4": 12.15, "B2GP-PLYP-D3(BJ)": 11.26, "CCSD(T)": 11.71}, "agreement": "They agree on its sign, and span 1.27 eV (12% of ωB97M-V's).", "of_which_eV": {"zero-point": -0.1, "spin–orbit": 0.0}}]}], "notes": ["In ωB97M-V the lowest dissociative ionisation here is e⁻ + MnO2 → MnO⁺ + O + 2 e⁻, at 12.35 eV. It's the lowest in the other methods too.", "In ωB97M-V the lowest dissociative attachment here is e⁻ + MnO2 → MnO⁻ + O, at 2.38 eV. Another is lower in PBE0-D3(BJ), r²SCAN-D4 and CCSD(T)."]}, "structures": [{"species": "MnO2", "spin": "quartet", "⟨S²⟩_in_ωB97M-V": 3.88, "spins_relaxed": ["doublet", "quartet"], "electronic_energies_of_other_low_spins_over_this_one_eV": {"doublet": {"ωB97M-V": 0.59, "PBE0-D3(BJ)": 0.77, "r²SCAN-D4": 0.64, "B2GP-PLYP-D3(BJ)": 0.16, "note": "This is a mixture of spins (⟨S²⟩ is 1.33 in ωB97M-V), so the pure doublet's gap may differ much."}}, "starts_relaxed": {"by the learned potential": 18, "by DFT": 10}, "in_ωB97X-D3(BJ)": {"parts": [{"part": "Mn", "count": 1, "Hirshfeld_charge_e": 0.63, "Hirshfeld_spin": 3.12}, {"part": "O", "count": 2, "distances_Å": {"Mn–O": 1.575}, "Hirshfeld_charge_e": -0.31, "Hirshfeld_spin": -0.06}], "angles_degrees": {"O–Mn–O": [130]}, "zero_point_energy_eV": 0.142, "harmonic_wavenumbers_cm⁻¹": "275 970 1049", "atoms_Å": "Mn 0.000 0.000 0.000; O -1.479 -0.259 0.476; O 0.917 -0.859 -0.950"}}, {"species": "MnO2⁺", "spin": "triplet", "⟨S²⟩_in_ωB97M-V": 2.06, "spins_relaxed": ["singlet", "triplet", "quintet"], "electronic_energies_of_other_low_spins_over_this_one_eV": {"singlet": {"ωB97M-V": 0.36, "PBE0-D3(BJ)": 0.36, "r²SCAN-D4": 0.2, "B2GP-PLYP-D3(BJ)": -2.97, "note": "This is a mixture of spins (⟨S²⟩ is 1.02 in ωB97M-V), so the pure singlet's gap may differ much. It's probably about twice as large."}}, "starts_relaxed": {"by the learned potential": 40, "by DFT": 15}, "in_ωB97X-D3(BJ)": {"parts": [{"part": "Mn", "count": 1, "Hirshfeld_charge_e": 1.14, "Hirshfeld_spin": 2.0}, {"part": "O", "count": 2, "distances_Å": {"Mn–O": 1.518}, "Hirshfeld_charge_e": -0.07, "Hirshfeld_spin": 0.0}], "angles_degrees": {"O–Mn–O": [123]}, "zero_point_energy_eV": 0.164, "harmonic_wavenumbers_cm⁻¹": "341 1127 1173", "atoms_Å": "Mn 0.000 0.000 0.000; O -1.487 -0.158 0.263; O 0.732 -0.758 -1.093"}}, {"species": "MnO2⁻", "spin": "quintet", "⟨S²⟩_in_ωB97M-V": 6.1, "spins_relaxed": ["singlet", "triplet", "quintet"], "electronic_energies_of_other_low_spins_over_this_one_eV": {"triplet": {"ωB97M-V": 0.41, "PBE0-D3(BJ)": 0.63, "r²SCAN-D4": 0.45, "B2GP-PLYP-D3(BJ)": 0.02}}, "starts_relaxed": {"by the learned potential": 40, "by DFT": 15}, "in_ωB97X-D3(BJ)": {"parts": [{"part": "Mn", "count": 1, "Hirshfeld_charge_e": 0.16, "Hirshfeld_spin": 3.9}, {"part": "O", "count": 2, "distances_Å": {"Mn–O": 1.656}, "Hirshfeld_charge_e": -0.58, "Hirshfeld_spin": 0.05}], "angles_degrees": {"O–Mn–O": [133]}, "zero_point_energy_eV": 0.123, "harmonic_wavenumbers_cm⁻¹": "226 846 913", "atoms_Å": "Mn 0.000 0.000 0.000; O -1.535 -0.270 0.560; O 1.019 -0.883 -0.962"}}], "notes_on_the_results": {"doubts": ["ωB97M-V is 0.83 eV from CCSD(T) for e⁻ + MnO2 → MnO⁺ + O⁻ + e⁻ (and over 0.35 eV for 4 more thresholds), so the main value is unsure.", "CCSD(T) is unsure, since its triples move it by 1.63 eV for e⁻ + MnO2 → MnO⁺ + O + 2 e⁻ (and over 0.6 eV for 5 more thresholds).", "The double hybrid lies 1.43 eV outside the other functionals' range for the adiabatic ionisation energy (and over 0.6 eV for the anion's vertical detachment energy and the vertical ionisation energy). Either side may be wrong, as where one determinant describes a species badly.", "In the reference determinant of CCSD(T), MnO2 is a mixture of spins (⟨S²⟩ is 4.20, against 3.75 for a pure quartet), which makes CCSD(T) and B2GP-PLYP-D3(BJ) less sure.", "The methods disagree on the spin of MnO2⁺: the singlet is lower in B2GP-PLYP-D3(BJ), by up to 2.97 eV. The relaxed MnO2⁺ is taken as the triplet in every method.", "In the reference determinant of CCSD(T), MnO2⁺ is a mixture of spins (⟨S²⟩ is 2.47, against 2.00 for a pure triplet), which makes CCSD(T) and B2GP-PLYP-D3(BJ) less sure.", "In B2GP-PLYP-D3(BJ), MnO2⁺ slid away from the electronic state that it started in.", "In ωB97M-V, MnO⁺ is a mixture of spins (⟨S²⟩ is 6.81, against 6.00 for a pure quintet), and no energy is corrected for that.", "In the reference determinant of CCSD(T), MnO⁻ is a mixture of spins (⟨S²⟩ is 6.64, against 6.00 for a pure quintet), which makes CCSD(T) and B2GP-PLYP-D3(BJ) less sure.", "In ωB97M-V, MnO2⁺ at the neutral's structure is a mixture of spins (⟨S²⟩ is 2.29, against 2.00 for a pure triplet), and no energy is corrected for that.", "In B2GP-PLYP-D3(BJ), MnO2⁺ at the neutral's structure slid away from the electronic state that it started in.", "In ωB97M-V, MnO2 at the anion's structure is a mixture of spins (⟨S²⟩ is 4.21, against 3.75 for a pure quartet), and no energy is corrected for that.", "In B2GP-PLYP-D3(BJ) the adiabatic ionisation energy is above the vertical one, by up to 0.22 eV in electronic energy, which a method's own lowest structures and states couldn't give. These are single points on ωB97X-D3(BJ)'s, so at least one of the two values is poor there."]}, "run_times": ["search over shapes, conformers and spins, with the learned potential OrbMol-v2, 2 runs (2 to 3 atoms): 12 to 13 s each on 4 vCPUs (AMD EPYC).", "ωB97X-D3(BJ) relaxations of a neutral species, with its vibrations, and its single points in four functionals and with spin–orbit coupling, and its ions at that structure, its Hartree–Fock orbitals and its dipole in small fields, in PySCF, 3 runs (1 to 3 atoms): 36 to 543 s each on 4 vCPUs (AMD EPYC).", "CCSD(T) in a quadruple-zeta basis, in PySCF, 9 runs (2 to 3 atoms): 31 to 161 s each on 8 vCPUs (AMD EPYC).", "search over the ions' shapes, conformers and spins, with the learned potential OrbMol-v2 (3 atoms): 14 s on 4 vCPUs (AMD EPYC).", "ωB97X-D3(BJ) relaxations of a cation, with its vibrations, and its single points in four functionals and with spin–orbit coupling, in PySCF, 3 runs (1 to 3 atoms): 7 to 620 s each on 4 vCPUs (AMD EPYC).", "ωB97X-D3(BJ) relaxations of an anion, with its vibrations, and its single points in four functionals and with spin–orbit coupling, in PySCF, 3 runs (1 to 3 atoms): 10 to 360 s each on 4 vCPUs (AMD EPYC).", "CCSD(T) in a quadruple-zeta basis, in PySCF, 3 runs (1 atoms): 5 to 10 s each on 4 vCPUs (AMD EPYC)."]}